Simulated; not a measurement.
{"property": "binding of a point defect to a dislocation", "host": "GaSb", "host_structure": "zinc-blende", "dislocation": "30° Shockley partial", "burgers_vector": "1/6⟨112⟩, 2.50 Å long", "line": "⟨110⟩", "glide_plane": "{111}", "core": "Ga core", "form": "glide set, with its core atoms paired along the line", "defect": "P in place of Ga", "series": ["Substitutes for Ga, and its vacancy, at the 30° Shockley partial (Ga core) in GaSb, by defect", "P in place of Ga at the dislocations of GaSb, by dislocation"], "definition": "The defect's energy in the perfect crystal less that at its best place found at the core, each over the same cell without it, so that a positive value means attraction. The defect is defined by the atoms added and removed, and may take any shape. The main value has the Fermi level at the middle of each method's own gap, and on each side the charge that HSE06 makes stable there, among those found. The cores' own bands keep their filling. The guest has left its site and is bonded to Ga, as when it changes places with a neighbour, both at the core and in the perfect crystal. No start had the guest and that neighbour far apart, which may be lower still.", "cell": "A periodic cell of 576 atoms, 17.3 Å long along the line, has two straight dislocations of opposite sign, joined by a ribbon of intrinsic stacking fault. Each lies 21 Å from the nearest other, and the cell was strained to cancel its mean stress, except along the line. The two cores are chemically unlike, and can carry opposite charges, which shifts each one's electrostatic potential. One dislocation takes the defect.", "method": "Plane-wave PAW DFT in our DFT code, at 0 K, with no vibrations or spin–orbit coupling. Every run has a cutoff of 330 eV (the middle of its fade, and below the program's default for many elements), with our DFT code's larger frozen core for Sb, and Gaussian smearing of 0.01 eV. r²SCAN relaxed the structures, at its own lattice. The values in HSE06 and a dielectric-dependent r²SCAN hybrid (6.4% exact exchange, which is 1/ε∞ in r²SCAN) are single points on those. Each supercell's energy follows our DFT code's search for lower electronic states, magnetic ones included. The reference is a perfect supercell of 576 atoms with the same length along the line. Forces are under 0.02 eV/Å, at the k-point (¼, ¼, ¼). Charged cells have Kumagai and Oba's correction, with r²SCAN's static permittivity (a mean of 16.8), and the two cells are aligned by the potential at the atoms farthest from the cores. A charge counts only where our own test finds its carriers bound to the defect, and not spread through the cell or along a core. A carrier that only a hybrid's own relaxation would trap is missed.", "search": "At the core the learned potential PET-MAD made 62 relaxations, from unlike sites and from random leaps. At each charge of the main search another learned potential relaxed 42 starts. DFT relaxed 30 structures: the lowest of those and some sites picked for their strain or bonding, and at other charges its own lowest and some with a bond opened, and some in which the guest had changed places with a neighbour, on selected bonds only. The perfect crystal was searched likewise, with 17 in DFT, some from such a change of places.", "known_errors": "This kind of calculation missed its small check against measurements. In Si, r²SCAN binds neutral O 44% and neutral B 90% more strongly than measured, and neutral Au 53% more weakly, though measurements average over sites. A weaker check of sites, mostly against images of nitride alloys, passed with 9 of 10: in eight cases in GaN, AlN and diamond (four from one experiment) r²SCAN puts the solute on the observed side of the core, as its size alone would, and in GaN it picks the dislocation that gathers more Al, but not the one that gathers more Mg. Binding energies in other hosts, and the charge levels, are unchecked. In 15 repeats, a cell with 1.8 times the atoms changed r²SCAN's binding by 0.025 eV (3%) on average, and by up to 0.08 eV (20%) for a charged dopant in GaAs. In 5, a longer line changed it by 0.016 eV (1%) on average. In 29 random cases, two searches from different seeds, one twice as wide and neither with exchanges of atoms, gave main values within 0.05 eV in 25. For a vacancy and an interstitial in SiC they differed by 0.6 and 0.7 eV (19 and 66%). In 6 cases the energy at some charge differed by over 0.1 eV, so the other charges and the levels are less sure. On 67 bindings in 14 semiconductors, r²SCAN in VASP differed by 0.024 eV (2%) on average, and at most by 0.18 eV (43%), for Cu in InP. That leaves out five in which VASP ended in another spin state, and those in which it gave no value. In 58 tests of r²SCAN, PBEsol and RPBE on small cells, these settings gave forces within 0.5% of those at 600 eV with the default cores.", "doubts": ["A charged defect's binding here includes the electrostatic potential of a charged line, which depends on the distance to the other core, and in a real crystal on its screening.", "Some of these results are doubtful; see the notes after them."], "charge": {"at_the_core": 2, "in_the_perfect_crystal": 1}, "binding_energy_eV": {"r²SCAN": 1.01, "HSE06": 1.13, "dielectric-dependent r²SCAN hybrid": 1.04}, "agreement": "All find attraction. They span 0.12 eV, or 11% of their mean size.", "by_charge": {"+2": {"r²SCAN at the core": "3 Ga + 1 Sb at 2.41–2.58 Å, 0.0 μB", "r²SCAN in the perfect crystal": "3 Ga + 1 Sb at 2.47–2.60 Å, 0.0 μB, and metastable, as freeing carriers to a band gains 0.05 eV"}, "+1": {"r²SCAN at the core": "3 Ga + 1 Sb at 2.39–2.61 Å, 1.0 μB", "r²SCAN in the perfect crystal": "3 Ga + 1 Sb at 2.41–2.78 Å, 1.0 μB", "binding_eV": {"r²SCAN": 0.86, "HSE06": 0.92}}, "0": {"r²SCAN at the core": "3 Ga at 2.32–2.43 Å, 0.0 μB", "r²SCAN in the perfect crystal": "3 Ga + 1 Sb at 2.36–2.90 Å, 0.0 μB", "binding_eV": {"r²SCAN": 0.67, "HSE06": 0.75}}, "−1": {"r²SCAN at the core": "leaves electrons in a band", "r²SCAN in the perfect crystal": "leaves electrons in a band"}, "−2": {"r²SCAN at the core": "leaves electrons in a band", "r²SCAN in the perfect crystal": "leaves electrons in a band"}}, "charge_levels": {"about": "Transitions between the charges that count, in eV above the perfect crystal's valence edge, so with no shallow, hydrogen-like ones. HSE06 has only the charges that r²SCAN makes stable, or nearly so, in or near its gap, at the core or in the crystal. The core's are given only within the window in which the clean core stays neutral, as judged by the clean array's bands and by opening a bond to trap two carriers.", "r²SCAN": {"crystal's_gap": 0.42, "in_the_perfect_crystal": {"+1/0": 0.24}, "window": [0.09, 0.36], "at_the_core": "none found", "binding_eV_with_the_Fermi_level_at_the_window's_ends": [1.13, 0.74]}, "HSE06": {"crystal's_gap": 0.78, "in_the_perfect_crystal": {"+2/+1": 0.17, "+1/0": 0.43}, "window": [0.1, 0.69], "at_the_core": {"+2/+1": 0.59, "+1/0": 0.6}, "binding_eV_with_the_Fermi_level_at_the_window's_ends": [1.35, 0.75]}}, "by_place": {"about": "r²SCAN's binding at each unlike place that it relaxed, with the charge 0 there and in the perfect crystal. It leaves out 2 where the defect didn't hold that charge or the other dislocation changed, which may be lower. In the crystal the guest has changed places with a neighbour, so a place where it has kept its site is omitted, unless that is the best. Where the guest has left its site, x and y are its own, and the volume is that site's.", "columns": ["x from the core's middle (Å)", "y", "the clean site's volume (% over the crystal's)", "nearest atoms", "binding (eV)"], "rows": [[-2.3, -0.5, -5.2, "3 Ga at 2.32–2.43 Å", 0.67], [2.7, -0.6, -5.2, "3 Ga + 1 Sb at 2.40–2.54 Å", 0.64], [2.5, -0.5, -4.7, "3 Ga at 2.32–2.43 Å", 0.63], [0.2, 3.3, -5.2, "3 Ga + 1 Sb at 2.38–2.59 Å", 0.56]]}, "structures_in_r²SCAN": {"about": "Of the main states. Atoms are given in Å from the guest, with z along the line, and at the core y normal to {111}. The crystal's nearest neighbours are 2.66 Å apart. A Löwdin charge depends on its basis, and suits only a comparison of the two places.", "clean_core": {"period_ang": 8.67, "in_8.67_ang_of_line": {"rings_of_3_4_5_or_7_atoms": {"5": 3}, "atoms_without_their_four_usual_neighbours": {"Ga bonded to 1 Ga and 3 Sb": 2}}, "shortest_and_longest_bonds_ang": {"Ga–Sb": [2.61, 2.76], "Ga–Ga": [2.51, 2.51]}, "least_and_greatest_bond_angle_deg": [87, 130]}, "at_the_core": {"ang_from_the_core's_middle": 3.2, "side": "the extra half-plane's (compressed)", "clean_site's_Voronoi_volume_percent_over_the_crystal's": -5.2, "clean_site's_neighbours": {"Ga": 1, "Sb": 3}, "electron's_potential_energy_at_the_clean_site_over_the_far_atoms'_eV": 0.5, "nearest_atoms": "3 Ga + 1 Sb at 2.41–2.58 Å", "ang_off_its_site": 2.78, "host_atoms_that_moved_over_0.3_bonds": 1, "Lowdin_charge_e": -0.05, "moment_added_to_the_cell_muB": 0.0, "charge_correction_eV": 0.16, "shape": "The guest has left its site and is bonded to Ga, as when it changes places with a neighbour. The clean site is the one that it has left.", "atoms": ["P 0.00 0.00 0.00", "Ga -1.20 0.82 -1.93", "Ga 2.32 0.69 -0.12", "Ga -1.16 0.62 2.13", "Sb -0.04 -2.44 -0.84", "Sb -3.64 -0.22 -1.85", "Sb 3.58 -0.17 2.04", "Sb 2.45 3.34 -0.05", "Sb -1.23 3.29 2.23", "Sb -1.27 3.44 -2.04", "Sb -0.04 0.00 -4.19", "Sb 3.62 -0.22 -2.29", "Sb -3.66 -0.19 2.42", "Sb -0.04 -0.13 4.41", "Sb -2.29 -3.75 0.41", "Sb 2.37 -3.80 -0.32", "Ga -0.08 -2.57 -3.76"]}, "in_the_perfect_crystal": {"nearest_atoms": "3 Ga + 1 Sb at 2.41–2.78 Å", "ang_off_its_site": 3.0, "host_atoms_that_moved_over_0.3_bonds": 1, "Lowdin_charge_e": -0.08, "moment_added_to_the_cell_muB": 1.0, "guest's_Hirshfeld_moment_muB": 0.26, "charge_correction_eV": 0.04, "shape": "The guest has left its site and is bonded to Ga, as when it changes places with a neighbour.", "atoms": ["P 0.00 0.00 0.00", "Ga 2.34 0.58 0.00", "Ga -1.17 0.58 -2.03", "Ga -1.17 0.58 2.03", "Sb 0.00 -2.78 0.00", "Sb -1.24 3.23 -2.16", "Sb -1.24 3.23 2.16", "Sb 2.49 3.23 0.00", "Sb -3.69 -0.33 -2.13", "Sb 3.69 -0.32 -2.13", "Sb -3.69 -0.33 2.13", "Sb 3.69 -0.32 2.14", "Sb 0.00 -0.32 -4.28", "Sb 0.00 -0.32 4.28", "Sb 1.32 -3.96 -2.29", "Sb -2.64 -3.96 0.00", "Sb 1.32 -3.96 2.29"]}}, "notes_on_the_results": {"doubts": ["Our DFT code warned of gap_may_close in HSE06 and the dielectric-dependent r²SCAN hybrid."]}, "run_times": ["r²SCAN relaxation of the host alone in the dipole's cell, with a search for lower electronic states, in our DFT code (576 atoms): 65 s on one H100.", "a search of a defect's sites and shapes, with the learned potential PET-MAD, 2 runs (576 atoms): 126 to 205 s each on 16 vCPUs (AMD EPYC, Intel Xeon).", "r²SCAN relaxation of the defect in the dipole's cell, with a search for lower electronic states, in our DFT code, 30 runs (576 atoms): 67 to 154 s each on one H100.", "relaxations with a learned potential, and not DFT, 10 runs (576 atoms): 2 to 9 s each on one shared H100.", "r²SCAN relaxation of the host after the guest has left, in the dipole's cell, with a search for lower electronic states, in our DFT code, 3 runs (576 atoms): 64 to 66 s each on one H100.", "HSE06 single point of the defect in the dipole's cell, with a search for lower electronic states, in our DFT code, 3 runs (576 atoms): 148 to 161 s each on one H100.", "HSE06 single point of the host alone in the dipole's cell, with a search for lower electronic states, in our DFT code (576 atoms): 136 s on one H100.", "r²SCAN relaxation of carriers that the clean core traps, in the dipole's cell, with a search for lower electronic states, in our DFT code, 2 runs (576 atoms): 66 to 72 s each on one H100.", "HSE06 single point of carriers that the clean core traps, in the dipole's cell, with a search for lower electronic states, in our DFT code (576 atoms): 133 s on one H100.", "dielectric-dependent r²SCAN hybrid single point of the defect in the dipole's cell, with a search for lower electronic states, in our DFT code (576 atoms): 177 s on one H100.", "dielectric-dependent r²SCAN hybrid single point of the host alone in the dipole's cell, with a search for lower electronic states, in our DFT code (576 atoms): 178 s on one H100.", "r²SCAN relaxation of the host alone in the perfect supercell, with a search for lower electronic states, in our DFT code (576 atoms): 57 s on one H100.", "r²SCAN relaxation of the defect in the perfect supercell, with a search for lower electronic states, in our DFT code, 17 runs (576 atoms): 61 to 175 s each on one H100.", "HSE06 single point of the defect in the perfect supercell, with a search for lower electronic states, in our DFT code, 3 runs (576 atoms): 148 to 156 s each on one H100.", "HSE06 single point of the host alone in the perfect supercell, with a search for lower electronic states, in our DFT code (576 atoms): 136 s on one H100.", "dielectric-dependent r²SCAN hybrid single point of the defect in the perfect supercell, with a search for lower electronic states, in our DFT code (576 atoms): 182 s on one H100.", "dielectric-dependent r²SCAN hybrid single point of the host alone in the perfect supercell, with a search for lower electronic states, in our DFT code (576 atoms): 161 s on one H100."]}